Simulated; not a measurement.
{"title": "On MnCl₂(10-14), one Mn atom takes 2 NH₃", "sort": "ligand addition", "process": "A model of a step in thermal atomic layer etching. Materials and reagents are varied systematically, so this pair needn't be a known or workable etch.", "surface": "MnCl₂(10-14). The reacting atom is one of the top Mn atoms, chosen for its low coordination. It starts with 5 Cl as neighbours, of which no Cl is terminal.", "notation": "Each energy is that of its equation's right side less the left, so it's negative where energy is released. What isn't in square brackets is a gas.", "series": [{"series": "On chlorides, heavier halides and chlorinated surfaces, a metal atom takes 2 NH₃", "what_changes": "the surface", "here": "MnCl₂(10-14)"}, {"series": "On the (10-14) face of a dichloride of the CdCl₂ type, a metal atom takes 2 NH₃", "what_changes": "the compound", "here": "MnCl₂"}, {"series": "On MnCl₂(10-14), one Mn atom takes 2 of a neutral base", "what_changes": "the ligand", "here": "NH₃"}, {"series": "On MnCl₂(10-14), one Mn atom takes one NH₃ after another", "what_changes": "their number", "here": 2}], "method": {"slab": "The slab was cut from the crystal, at r²SCAN+rVV10's lattice, as a stoichiometric and nonpolar one whose ending the learned potential PET-MAD chose. Both its sides were relaxed in r²SCAN+rVV10 before its lowest atoms were held. Its ions start in high spin, all parallel. The searches for lower electronic states keep that order, and no Hubbard U is used. For this record DFT relaxed all but the 18 held atoms of the slab's 72 (Mn₂₄Cl₄₈), in a periodic cell of 13.15 by 13.15 Å at 66° (1.58 nm²) that is 27.5 Å high.", "dft": "Plane-wave PAW DFT in our DFT code, with a cutoff of 570 eV (around which the plane waves fade out), the Γ point alone, Gaussian smearing of 0.02 eV and a dipole correction. Each gas is one molecule in a box, at the same cutoff. Structures were converged on r²SCAN+rVV10's own forces, to 0.03 eV/Å unless a doubt says otherwise, by our optimiser, in which a learned potential only chooses the next point. Each energy is then a single point with a search for lower electronic states, magnetic ones included. The values in HSE06-D3(BJ), rev-vdW-DF2, RPBE and ωB97M-V are such single points on r²SCAN+rVV10's structures, and not those methods' own minima or saddles. RPBE has no dispersion term, so can put a state that dispersion binds, as it does a large adsorbed molecule, far too high.", "search": "Each changed surface was searched with the potential PET-MAD-S 1.6, learned from r²SCAN without spin, with D3(BJ) added, in 144 to 480 relaxations from random starts, short hot dynamics, ligands placed anew and hops of anions. That potential was shown Mg in place of Mn. The lowest forms were then annealed and ranked again by a second learned potential, for further starts. Only forms in which every ligand is whole and bonded to the reacting atom, and no other metal atom has moved by over 1.6 Å, were counted. Those counts include a deeper search, from new starts and with more moves of anions, for the surface with 2 NH₃ on its Mn atom and the surface without its Mn atom and 2 Cl. The vacancy was also searched without the limit on moves, which gained 0.1 eV at most. Molecules' shapes and spins were searched with the learned potential OrbMol-v2. DFT relaxed the lowest one or few of each, and its own lowest is given. A lower form may exist.", "crystal": "The bulk crystal is MnCl₂ in the space group R-3m, relaxed in r²SCAN+rVV10, with a 7×7×7 mesh of k-points. It starts as a ferromagnet, and its largest moment in μB ends at 4.6 in HSE06-D3(BJ), 4.6 in RPBE, 4.5 in rev-vdW-DF2, 4.6 in r²SCAN+rVV10 and 4.6 in ωB97M-V."}, "known_errors": ["This sort of step hasn't been checked against measurements on surfaces.", "A search with twice the effort and another seed led DFT to a form of one of the changed surfaces over 0.1 eV lower in 11 of 46 repeated cases (by up to 1.33 eV). Those repeats were made without any deeper search. On halides, slabs with 1.5 to 2.1 times the atoms changed 12 cases' energies by 0.076 eV on average (2.1% of their mean size), and by at most 0.22. VASP, on the same structures and where it found the same total moments, changed 26 cases' energies by 0.035 eV on average (1.3% of their mean size), and by at most 0.18. A finer k-mesh changed 24 cases' energies by 0.007 eV on average (0.2% of their mean size), and by at most 0.08.", "With two or more ligands on the atom, one search alone can miss a far lower form. ", "Molecules and crystals passed our check of the changes between like cases, against measured or tabulated enthalpies, which include the vibrations that these energies lack. r²SCAN+rVV10's mean errors, with their shares of the enthalpies' mean size, were 0.17 eV (5%) for 19 sublimations of halides, 0.10 eV (9%) for 13 gaseous dimers and adducts, 0.31 eV (33%) for 9 gas reactions that each exchange two to four F for Cl (half of it from InF₃ alone) and 0.33 eV (35%) for 4 reactions that form gaseous acetylacetonates. In the first two groups its values mostly lie above the enthalpies. On r²SCAN+rVV10's structures the four shares were 4, 8, 50 and 52% in HSE06-D3(BJ); 11, 10, 39 and 46% in rev-vdW-DF2; 43, 42, 41 and 53% in RPBE; 4, 5, 35 and 24% in ωB97M-V.", "Energies are electronic ones, extrapolated to no smearing, with no zero-point, thermal or entropy terms and no spin–orbit coupling. They hold for this slab and coverage, and the slab's size wasn't varied for this case.", "These are differences between minima. No barrier was calculated, nor any decomposition of the ligands, and each gas is the one written molecule, though some would condense or form larger ones."], "values": [{"quantity": "energy to take up the last ligand", "definition": "[the surface with 1 NH₃ on its Mn atom] + NH₃ → [the surface with 2 NH₃ on its Mn atom]", "eV": {"r²SCAN+rVV10": -0.76, "HSE06-D3(BJ)": -0.72, "rev-vdW-DF2": -0.71, "RPBE": -0.32, "ωB97M-V": -0.71}, "agreement": "The 4 methods with dispersion agree on the sign, and span 0.05 eV, or 7% of r²SCAN+rVV10's value. RPBE, without dispersion, has the same sign as r²SCAN+rVV10."}, {"quantity": "energy for the atom to leave with its ligands", "definition": "[the surface with 2 NH₃ on its Mn atom] → [the surface without its Mn atom and 2 Cl] + MnCl₂(NH₃)₂", "eV": {"r²SCAN+rVV10": 2.62, "HSE06-D3(BJ)": 2.78, "rev-vdW-DF2": 2.18, "RPBE": 0.61, "ωB97M-V": 2.81}, "agreement": "The 4 methods with dispersion agree on the sign, and span 0.63 eV, or 24% of r²SCAN+rVV10's value. RPBE, without dispersion, has the same sign as r²SCAN+rVV10."}, {"quantity": "energy for the atom to leave as its plain halide", "definition": "[the starting surface] → [the surface without its Mn atom and 2 Cl] + MnCl₂", "eV": {"r²SCAN+rVV10": 2.81, "HSE06-D3(BJ)": 3.01, "rev-vdW-DF2": 2.31, "RPBE": 1.07, "ωB97M-V": 3.09}, "agreement": "The 4 methods with dispersion agree on the sign, and span 0.78 eV, or 28% of r²SCAN+rVV10's value. RPBE, without dispersion, has the same sign as r²SCAN+rVV10."}, {"quantity": "energy of the whole removal from this site", "definition": "[the starting surface] + 2 NH₃ → [the surface without its Mn atom and 2 Cl] + MnCl₂(NH₃)₂", "eV": {"r²SCAN+rVV10": 0.78, "HSE06-D3(BJ)": 1.03, "rev-vdW-DF2": 0.5, "RPBE": -0.34, "ωB97M-V": 1.03}, "agreement": "The 4 methods with dispersion agree on the sign, and span 0.53 eV, or 68% of r²SCAN+rVV10's value. RPBE, without dispersion, has the opposite sign to r²SCAN+rVV10."}, {"quantity": "energy of the whole removal from the bulk crystal", "definition": "[one Mn atom's share of the bulk crystal] + 2 NH₃ → MnCl₂(NH₃)₂", "eV": {"r²SCAN+rVV10": 0.26, "HSE06-D3(BJ)": 0.43, "rev-vdW-DF2": 0.08, "RPBE": -0.54, "ωB97M-V": 0.41}, "agreement": "The 4 methods with dispersion agree on the sign, and span 0.35 eV, or 135% of r²SCAN+rVV10's value. RPBE, without dispersion, has the opposite sign to r²SCAN+rVV10."}], "notes": ["With 2 NH₃, 1 of the surface's own Cl has gone to a new site, and that state's energy includes this, on which the methods can differ much."], "states": {"about": "All of these are r²SCAN+rVV10's, unless a key names another method. An atom's number is its place in the cell, and a bonded neighbour is any atom within about 1.3 times the sum of the covalent radii. Atoms' moments are Hirshfeld's. A slab's gap and edges are those of the whole thin slab at its k-points, surface states and underside included, so they aren't the material's own. Where a molecule has no bound empty level, its LUMO is a state of its box. The dipole is the whole cell's, and is positive where its positive end is on top. Numbers differ from state to state. Positions are those of the reacting atom, its ligands and their bonded neighbours, or of the atoms around a vacancy, with the vacuum along +z.", "each": [{"state": "the starting surface", "formula": "Mn₂₄Cl₄₈", "bonded_neighbours_Å": {"Mn10": "Cl62 2.41, Cl61 2.41, Cl28 2.46, Cl59 2.59, Cl60 2.59"}, "bonds_that_tie_it_to_the_surface_Å": {"Mn10": [2.41, 2.41, 2.46, 2.59, 2.59]}, "bader_charges_e": {"Mn10": 1.41}, "moments_muB": {"cell": 120.0, "Mn10": 4.63, "sizes on the other Mn": "4.61 to 4.63"}, "gap_eV": {"r²SCAN+rVV10": 2.5, "HSE06-D3(BJ)": 4.2}, "band_edges_from_the_vacuum_eV": {"r²SCAN+rVV10": {"highest_filled": -6.2, "lowest_empty": -3.71}, "HSE06-D3(BJ)": {"highest_filled": -7.09, "lowest_empty": -2.89}}, "dipole_e_Å": 0.0, "positions_Å": "Mn10 12.88 0.41 13.81; Cl28 13.06 0.14 11.37; Cl59 15.41 -0.12 13.95; Cl60 12.34 -2.12 13.95; Cl61 13.61 2.65 14.31; Cl62 10.54 0.65 14.31"}, {"state": "the surface with 1 NH₃ on its Mn atom", "formula": "Mn₂₄NH₃Cl₄₈", "bonded_neighbours_Å": {"Mn10": "N73 2.21, Cl61 2.46, Cl62 2.46, Cl28 2.54, Cl59 2.70, Cl60 2.70"}, "bonds_that_tie_it_to_the_surface_Å": {"Mn10": [2.46, 2.46, 2.54, 2.7, 2.7]}, "ligands'_bonds_to_metal_atoms_Å": ["NH₃: N73–Mn10 2.21"], "rise_from_its_starting_place_Å": 0.26, "bader_charges_e": {"Mn10": 1.43, "N73": -1.13, "sum over the ligands": 0.09}, "moments_muB": {"cell": 120.0, "Mn10": 4.61, "sizes on the other Mn": "4.60 to 4.63"}, "gap_eV": {"r²SCAN+rVV10": 2.5, "HSE06-D3(BJ)": 4.21}, "dipole_e_Å": 0.58}, {"state": "the surface with 2 NH₃ on its Mn atom", "formula": "Mn₂₄N₂H₆Cl₄₈", "other_starts_relaxed_by_dft_lie_higher_by_eV": [0.0, 0.21], "bonded_neighbours_Å": {"Mn10": "N77 2.18, N73 2.20, Cl59 2.49, Cl28 2.60, Cl61 2.66, Cl60 2.66"}, "bonds_that_tie_it_to_the_surface_Å": {"Mn10": [2.49, 2.6, 2.66, 2.66]}, "ligands'_bonds_to_metal_atoms_Å": ["NH₃: N73–Mn10 2.20", "NH₃: N77–Mn10 2.18"], "rise_from_its_starting_place_Å": 0.3, "bader_charges_e": {"Mn10": 1.44, "N73": -1.17, "N77": -1.16, "sum over the ligands": 0.14}, "moments_muB": {"cell": 120.0, "Mn10": 4.61, "sizes on the other Mn": "4.60 to 4.63"}, "gap_eV": {"r²SCAN+rVV10": 2.37, "HSE06-D3(BJ)": 4.11}, "band_edges_from_the_vacuum_eV": {"r²SCAN+rVV10": {"highest_filled": -5.89, "lowest_empty": -3.52}, "HSE06-D3(BJ)": {"highest_filled": -6.84, "lowest_empty": -2.73}}, "dipole_e_Å": 0.15, "positions_Å": "Mn10 12.98 0.40 14.11; Cl28 13.09 0.15 11.52; Cl59 13.72 2.77 14.31; Cl60 12.38 -2.19 13.99; Cl61 15.59 -0.07 13.96; N73 10.88 1.08 13.98; H74 10.39 0.80 13.13; H75 10.86 2.10 13.98; H76 10.33 0.76 14.77; N77 13.14 -0.01 16.24; H78 13.86 -0.70 16.43; H79 12.25 -0.41 16.57; H80 13.35 0.80 16.80"}, {"state": "NH₃", "formula": "NH₃", "bader_charges_e": {"N1": -1.05}}, {"state": "the surface without its Mn atom and 2 Cl", "formula": "Mn₂₃Cl₄₆", "bonded_neighbours_Å": {"Cl27": "Mn22 2.41, Mn23 2.41", "Cl58": "Mn21 2.30, Mn22 2.53", "Cl59": "Mn14 2.30, Mn23 2.53", "Mn22": "Cl27 2.41, Cl58 2.53, Cl52 2.53, Cl57 2.61, Cl48 2.61, Cl46 2.66", "Mn23": "Cl27 2.41, Cl59 2.53, Cl52 2.53, Cl44 2.61, Cl55 2.61, Cl50 2.66", "Mn21": "Cl58 2.30, Cl63 2.35, Cl57 2.43, Cl56 2.44", "Mn14": "Cl59 2.30, Cl60 2.35, Cl44 2.43, Cl45 2.44"}, "moments_muB": {"cell": 115.0, "sizes on the other Mn": "4.60 to 4.63"}, "gap_eV": {"r²SCAN+rVV10": 2.47, "HSE06-D3(BJ)": 4.17}, "dipole_e_Å": 0.17, "positions_Å": "Mn14 9.83 -2.12 13.86; Mn21 16.43 2.19 13.86; Mn22 15.44 -0.28 11.58; Mn23 12.49 -2.21 11.58; Cl27 13.07 0.13 11.41; Cl58 15.49 0.10 14.08; Cl59 12.12 -2.10 14.08"}, {"state": "MnCl₂(NH₃)₂", "formula": "MnN₂H₆Cl₂", "bonded_neighbours_Å": {"Mn1": "N8 2.22, N4 2.22, Cl2 2.26, Cl3 2.26"}, "bader_charges_e": {"Mn1": 1.36, "Cl2": -0.76, "Cl3": -0.76, "N4": -1.13, "N8": -1.13}, "moments_muB": {"molecule": 5.0, "Mn1": 4.56, "Cl2": 0.13, "Cl3": 0.13}, "homo_lumo_gap_eV": {"r²SCAN+rVV10": 3.54, "HSE06-D3(BJ)": 4.63}, "positions_Å": "Mn1 8.31 9.03 8.79; Cl2 6.43 9.73 7.74; Cl3 9.65 9.47 10.55; N4 9.77 9.20 7.13; H5 9.36 9.81 6.44; H6 10.08 8.37 6.64; H7 10.60 9.65 7.50; N8 7.76 6.92 9.24; H9 8.16 6.17 8.70; H10 6.75 6.85 9.15; H11 7.99 6.76 10.22"}, {"state": "MnCl₂", "formula": "MnCl₂", "bonded_neighbours_Å": {"Mn1": "Cl2 2.16, Cl3 2.16"}, "bader_charges_e": {"Mn1": 1.31, "Cl3": -0.66}, "moments_muB": {"molecule": 5.0, "Mn1": 4.75, "Cl2": 0.13, "Cl3": 0.13}}]}, "run_times": ["r²SCAN+rVV10 relaxation in our DFT code, with the learned potential PET-MAD choosing the steps, 7 runs (69 to 80 atoms): 179 to 453 s each on 16 vCPUs (AMD EPYC).", "r²SCAN+rVV10 single point in our DFT code, with a search for lower electronic states, 7 runs (69 to 80 atoms): 123 to 477 s each on 16 vCPUs (AMD EPYC, Intel Xeon).", "search for low forms with the learned potential PET-MAD and D3(BJ), 7 runs (69 to 80 atoms): 436 to 1,914 s each on 16 vCPUs (AMD EPYC, Intel Xeon).", "search for low forms with the learned potential PET-MAD and D3(BJ) (72 atoms): 858 s on 32 vCPUs (AMD EPYC).", "rev-vdW-DF2 single point in our DFT code, with a search for lower electronic states, 5 runs (69 to 80 atoms): 45 to 96 s each on 16 vCPUs (AMD EPYC).", "RPBE single point in our DFT code, with a search for lower electronic states, 5 runs (69 to 80 atoms): 33 to 86 s each on 16 vCPUs (AMD EPYC, AMD EPYC 9755).", "HSE06-D3(BJ) single point in our DFT code, with a search for lower electronic states, 3 runs (69 to 72 atoms): 20 to 24 s each on one H200.", "ωB97M-V single point in our DFT code, with a search for lower electronic states, 2 runs (69 to 72 atoms): 53 to 66 s each on one H200.", "anneals by molecular dynamics, and relaxations with a learned potential, and not DFT, 4 runs (69 to 80 atoms): 83 to 120 s each on one shared H100.", "HSE06-D3(BJ) single point in our DFT code, with a search for lower electronic states, 2 runs (76 to 80 atoms): 479 to 750 s each on 16 vCPUs (AMD EPYC, Intel Xeon 6975P-C).", "a run of our DFT code that needed more memory (76 atoms): 867 s on 16 vCPUs (Intel Xeon).", "ωB97M-V single point in our DFT code, with a search for lower electronic states, 2 runs (69 to 76 atoms): 72 s each on one H100.", "ωB97M-V single point in our DFT code, with a search for lower electronic states (80 atoms): 2,526 s on 16 vCPUs (AMD EPYC 9755).", "search for a molecule's low forms with the learned potential OrbMol-v2, 3 runs (3 to 11 atoms): 17 to 35 s each on 8 vCPUs (AMD EPYC, Intel Xeon).", "r²SCAN+rVV10 relaxation of a molecule in our DFT code, with the learned potential OrbMol-v2 choosing the steps, 3 runs (3 to 11 atoms): 15 to 114 s each on 16 vCPUs (AMD EPYC).", "r²SCAN+rVV10 single point of a molecule in our DFT code, with a search for lower electronic states, 2 runs (3 to 4 atoms): 36 to 61 s each on 8 vCPUs (AMD EPYC).", "rev-vdW-DF2 single point of a molecule in our DFT code, with a search for lower electronic states, 2 runs (3 to 4 atoms): 23 to 35 s each on 8 vCPUs (AMD EPYC).", "RPBE single point of a molecule in our DFT code, with a search for lower electronic states, 2 runs (3 to 4 atoms): 12 to 20 s each on 8 vCPUs (AMD EPYC).", "HSE06-D3(BJ) single point of a molecule in our DFT code, with a search for lower electronic states (4 atoms): 23 s on 8 vCPUs (AMD EPYC).", "ωB97M-V single point of a molecule in our DFT code, with a search for lower electronic states (4 atoms): 68 s on 8 vCPUs (AMD EPYC).", "r²SCAN+rVV10 single point of a molecule in our DFT code, with a search for lower electronic states (11 atoms): 141 s on 16 vCPUs (Intel Xeon).", "rev-vdW-DF2 single point of a molecule in our DFT code, with a search for lower electronic states (11 atoms): 46 s on 16 vCPUs (AMD EPYC).", "RPBE single point of a molecule in our DFT code, with a search for lower electronic states (11 atoms): 18 s on 16 vCPUs (AMD EPYC).", "HSE06-D3(BJ) single point of a molecule in our DFT code, with a search for lower electronic states (11 atoms): 55 s on 16 vCPUs (AMD EPYC).", "ωB97M-V single point of a molecule in our DFT code, with a search for lower electronic states (11 atoms): 359 s on 16 vCPUs (Intel Xeon).", "HSE06-D3(BJ) single point of a molecule in our DFT code, with a search for lower electronic states (3 atoms): 15 s on one H200.", "ωB97M-V single point of a molecule in our DFT code, with a search for lower electronic states (3 atoms): 23 s on one H200.", "r²SCAN+rVV10 single point of the bulk crystal in our DFT code, with a search for lower electronic states (3 atoms): 7 s on 16 vCPUs (AMD EPYC).", "rev-vdW-DF2 single point of the bulk crystal in our DFT code, with a search for lower electronic states (3 atoms): 6 s on 16 vCPUs (AMD EPYC).", "RPBE single point of the bulk crystal in our DFT code, with a search for lower electronic states (3 atoms): 6 s on 16 vCPUs (AMD EPYC).", "HSE06-D3(BJ) single point of the bulk crystal in our DFT code, with a search for lower electronic states (3 atoms): 14 s on one H100.", "ωB97M-V single point of the bulk crystal in our DFT code, with a search for lower electronic states (3 atoms): 23 s on one H200."]}